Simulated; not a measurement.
{"formula": "HfTaNb3", "space_group": "Cmcm", "property": "electric field gradients and quadrupole couplings", "method": {"name": "r²SCAN", "program": "dft", "known_error": "In our tests on 74 crystals, 83 quadrupole couplings of various elements lay typically 10% from the measured ones, and within 25% four times in five, though small ones can be far off."}, "notes": ["The gradients are for atoms at rest. Vzz is the tensor's principal value of largest size. A coupling is the size of eQVzz/h, for the isotope's tabulated quadrupole moment Q (Stone, IAEA, INDC(NDS)-0833, 2021). A site's number counts its element's sites in the structure's order.", "Spin–orbit coupling is left out, which can move the gradients at and beside Hf and Ta. In our tests it moved some heavy elements' by next to nothing, and Bi's in Bi₂Se₃ by over half."], "caution": "Some of these results are doubtful; see the notes after them.", "structure": {"cell": {"a": 4.698, "b": 16.889, "c": 4.736}, "sites": [["Hf", "4c", 0, 0.0539, 0.25], ["Ta", "4c", 0, 0.2484, 0.25], ["Nb", "4c", 0, 0.4445, 0.25], ["Nb", "4c", 0, 0.655, 0.25], ["Nb", "4c", 0, 0.8467, 0.25]], "relaxed_in": "r²SCAN", "starting_structure": "a calculated one from the Alexandria database"}, "values": {"sites": {"Hf": {"Vzz_1e21_V_per_m2": 3.67, "asymmetry": 0.66, "isotope": "177Hf", "quadrupole_coupling_size_MHz": 299, "highest_NQR_line_MHz": 61.1}, "Ta": {"Vzz_1e21_V_per_m2": -1.39, "asymmetry": 0.82, "isotope": "181Ta", "quadrupole_coupling_size_MHz": 107, "highest_NQR_line_MHz": 21.2}, "Nb1": {"Vzz_1e21_V_per_m2": 1.85, "asymmetry": 0.31, "Vzz_axis": "along a", "isotope": "93Nb", "quadrupole_coupling_size_MHz": 14.3, "highest_NQR_line_MHz": 2.37}, "Nb2": {"Vzz_1e21_V_per_m2": -2.02, "asymmetry": 0.0, "Vzz_axis": "along c", "isotope": "93Nb", "quadrupole_coupling_size_MHz": 15.7, "highest_NQR_line_MHz": 2.61}, "Nb3": {"Vzz_1e21_V_per_m2": -1.48, "asymmetry": 0.71, "Vzz_axis": "along a", "isotope": "93Nb", "quadrupole_coupling_size_MHz": 11.5, "highest_NQR_line_MHz": 1.83}}}, "ground_state": {"method": "r²SCAN", "program": "dft", "energy_above_hull_meV_per_atom": 63, "magnetic_order": "none"}, "notes_on_the_results": {"notes": ["By Löwdin's projections, Nb1's d orbitals hold 4.36 electrons, and dxy + dx²−y² − (dxz + dyz)/2 − dz² is −0.04, with z along the axis of Vzz; Nb2's d orbitals hold 4.42 electrons, and dxy + dx²−y² − (dxz + dyz)/2 − dz² is +0.05, with z along the axis of Vzz; Nb3's d orbitals hold 4.40 electrons, and dxy + dx²−y² − (dxz + dyz)/2 − dz² is +0.03, with z along the axis of Vzz. These counts move charge from anions to cations, so they compare only between sites with like neighbours, and to about 0.03 electron. A positive imbalance makes Vzz more positive, but uneven p orbitals, which aren't counted, often outweigh it.", "At Hf and Ta, a coarser mesh of k-points may change the gradient by up to a quarter, or by 0.04 × 10²¹ V/m² where it is small.", "Where the asymmetry is near 1, Vzz's sign and axis say little."]}, "run_times": {"this_property": ["r²SCAN single point with electric field gradients, 2 runs (10 atoms): 14 s (2,240 k-points) and 20 s (1,080 k-points) on 16 vCPUs.", "r²SCAN single point (10 atoms, 540 k-points): 94 s on 4 vCPUs (Intel Xeon).", "Together these used 15 vCPU-minutes."]}}